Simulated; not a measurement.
{"formula": "ScI2", "space_group": "P6_3mc", "property": "plasma frequency and Fermi velocity", "method": {"name": "r²SCAN+rVV10", "program": "The DFT code and BoltzTraP2 26.3.1", "known_error": "In our tests on 28 metals, its plasma frequencies missed the measured ones by 13% in the median and were mostly too high, most of all in the magnets Fe and FeSn, at 1.7 and 2.6 times the measured."}, "notes": ["BoltzTraP2 interpolated the bands from 224 irreducible k-points. The sums over the Fermi surface are at 300 K, without spin–orbit coupling. The plasma frequency is Drude's, unscreened. All electrons are taken to have one mean free path λ, which isn't calculated. Correlations that make electrons heavier are left out.", "These are the figures of the magnetic order that is given, and can change much with that order.", "The remaining notes are on the crystal's structure and ground state.", "Without a U, r²SCAN+rVV10 can turn an insulating oxide or halide with moments into a metal.", "r²SCAN+rVV10 can give a metal moments that are too large, or that the real one lacks, and can choose the wrong order."], "structure": {"cell": {"a": 4.02, "c": 14.173}, "sites": [["Sc", "2b", "1/3", "2/3", 0], ["I", "2a", 0, 0, 0.1271], ["I", "2b", "1/3", "2/3", 0.373]], "relaxed_in": "r²SCAN+rVV10", "starting_structure": "a calculated one from the Alexandria database"}, "values": {"plasma_frequency_eV": 2.78, "rms_fermi_velocity_1e5_m_per_s": 3.51, "resistivity_times_mean_free_path_1e-16_ohm_m2": 24.2, "lowest_plasma_frequency_eV": 0.44, "highest_plasma_frequency_eV": 3.39, "resistivity_times_mean_free_path_along_best_axis_1e-16_ohm_m2": 16.5, "resistivity_times_mean_free_path_along_worst_axis_1e-16_ohm_m2": 395, "spin_polarisation_of_current_percent": 18}, "ground_state": {"method": "r²SCAN+rVV10", "program": "dft", "energy_above_hull_meV_per_atom": 25, "magnetic_order": "ferromagnetic"}, "notes_on_the_results": {"notes": ["The plasma frequency is 3.39 eV in the ab plane and 0.44 along c, with a root mean square of 2.78.", "The resistivity times λ is 16.5 × 10⁻¹⁶ Ω m² in the ab plane and 395 along c, with a harmonic mean of 24.2.", "The mean plasma frequency is 2.14 eV for the majority spin and 1.78 eV for the minority spin, which add in squares. In these sums the two spins have 0.51 and 0.28 states per eV and atom, with root-mean-square velocities of 3.36 and 3.78 × 10⁵ m/s. With one relaxation time, the current's spin polarisation is 18%, in favour of the majority spin."]}, "run_times": {"this_property": ["r²SCAN+rVV10 single point with band energies, 5 runs (6 atoms, 576 k-points, spin-polarised): from 18 s (bands at 320 k-points) to 37 s (bands at 224 k-points) on 16 vCPUs, summing to 2.4 min.", "BoltzTraP2, band interpolation and Boltzmann transport, 3 runs (6 atoms, 8 bands): from 3 s (57 irreducible k-points) to 4 s (224 irreducible k-points) on 4 vCPUs (AMD EPYC), summing to 11 s.", "Together these used 39 vCPU-minutes."]}}